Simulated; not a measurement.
{"formula": "Sr3In(BO3)3", "space_group": "R-3", "property": "Seebeck coefficient against doping and temperature", "of": {"carriers": "holes"}, "method": {"name": "Boltzmann equation at a constant relaxation time, on r²SCAN's bands with spin–orbit coupling", "program": "The DFT code and BoltzTraP2 26.3.1", "known_error": "In our only tests with gaps over 1 eV in r²SCAN, on three oxides and TiCoSb, whose gaps reach 2.2 eV, it fell short of all 14 measured coefficients, typically by a third."}, "notes": ["BoltzTraP2 interpolated the bands from 73 k-points that symmetry leaves distinct, and misses further points near the edges by about 3 meV.", "Each mass is that of one parabolic band with as many holes and the same conductivity or Seebeck coefficient.", "The values without an axis are for grains of all orientations side by side.", "While one sign of carrier conducts, the coefficient depends on how the relaxation time changes with energy, and not on its length. The second set of values has scattering in proportion to the density of states, which in doped crystals missed measurements by more, nearly always falling short, and sometimes had the wrong sign.", "Doping only moves the Fermi level in the static crystal's bands, which is crude at 10²¹ per cm³. Phonon drag and polarons are left out, and whether the crystal can be so doped or so heated isn't calculated.", "The remaining notes are on the crystal's structure and ground state.", "The gap in r²SCAN is typically 20 to 30% too narrow, by our tests."], "caution": "Some of these results are doubtful; see the notes after them.", "values": {"net_doping_per_cm3": [1e+18, 1e+19, 1e+20, 1e+21], "seebeck_coefficient_microvolt_per_K": {"300 K": [817, 619, 420, 218], "600 K": [842, 644, 445, 243], "900 K": [857, 659, 460, 259]}, "seebeck_coefficient_with_scattering_by_density_of_states_microvolt_per_K": {"300 K": [837, 638, 440, 238], "600 K": [854, 655, 456, 254], "900 K": [865, 666, 468, 266]}, "seebeck_coefficient_by_axis_microvolt_per_K": {"a": {"300 K": [819, 621, 422, 220], "600 K": [841, 642, 443, 242], "900 K": [854, 656, 457, 256]}, "c": {"300 K": [812, 614, 415, 213], "600 K": [845, 647, 448, 248], "900 K": [863, 665, 466, 266]}}, "conductivity_over_relaxation_time_1e18_per_ohm_m_s": {"300 K": [0.0019, 0.019, 0.19, 1.8], "600 K": [0.0014, 0.014, 0.14, 1.3], "900 K": [0.0011, 0.011, 0.11, 1.0]}, "conductivity_over_relaxation_time_by_axis_1e18_per_ohm_m_s": {"a": {"300 K": [0.002, 0.02, 0.2, 1.9], "600 K": [0.0015, 0.015, 0.15, 1.4], "900 K": [0.0011, 0.011, 0.11, 1.1]}, "c": {"300 K": [0.0017, 0.017, 0.17, 1.7], "600 K": [0.0013, 0.013, 0.13, 1.2], "900 K": [0.001, 0.01, 0.1, 0.97]}}, "fermi_level_below_the_valence_band_top_eV": {"300 K": [-0.2, -0.14, -0.08, -0.02], "600 K": [-0.44, -0.32, -0.2, -0.08], "900 K": [-0.69, -0.51, -0.33, -0.14]}, "conductivity_mass_in_electron_masses": {"300 K": [15, 15, 15, 15], "600 K": [20, 20, 20, 21], "900 K": [26, 26, 26, 27]}, "seebeck_mass_in_electron_masses": {"300 K": [12, 12, 12, 11], "600 K": [7.4, 7.4, 7.4, 6.9], "900 K": [5.6, 5.6, 5.5, 5.3]}, "highest_power_factor_over_relaxation_time_1e10_W_per_m_K2_s": {"300 K": 8.6, "600 K": 8.0, "900 K": 6.9}, "doping_at_that_power_factor_per_cm3": {"300 K": 1e+21, "600 K": 1e+21, "900 K": 1e+21}, "seebeck_coefficient_at_that_power_factor_microvolt_per_K": {"300 K": 218, "600 K": 243, "900 K": 259}, "gap_of_these_bands_eV": 4.51}, "structure": {"cell": {"a": 12.188, "c": 9.195}, "sites": [["Sr", "18f", 0.0398, 0.4696, 0.3071], ["In", "3a", 0, 0, 0], ["In", "3b", 0, 0, 0.5], ["B", "18f", 0.0566, 0.1944, 0.2348], ["O", "18f", 0.0055, 0.2634, 0.1825], ["O", "18f", 0.0327, 0.8768, 0.1457], ["O", "18f", 0.0518, 0.1711, 0.383]], "relaxed_in": "r²SCAN", "starting_structure": "a calculated one from the Materials Cloud three-dimensional crystals database, as copied in the data set Massive Atomic Diversity"}, "ground_state": {"method": "r²SCAN", "program": "dft", "energy_above_hull_meV_per_atom": 0, "magnetic_order": "none"}, "notes_on_the_results": {"notes": ["The holes are so heavy that they may hop rather than move in bands, which the calculation assumes.", "The bands have a gap of 4.51 eV, against a gap of 4.51 eV without spin–orbit coupling.", "Within 0.3 eV of their top, the valence bands have maxima at the zone-boundary point k = (0.5, 0, 0.5) (one valley), at the zone-boundary point k = (0, 1, 0.5) (one valley, 0.02 eV lower), at the zone-boundary point k = (0.5, 0, 0.5) (one valley, 0.12 eV lower), at the zone-boundary point k = (0, 1, 0.5) (one valley, 0.14 eV lower) and further off at other points. Here k is in the reciprocal axes of the conventional cell. Valleys with a barrier of under 15 meV between them count as one.", "The highest power factor is sought among the dopings of 10¹⁷ to 10²¹ per cm³ that give the coefficient the carriers' own sign, and leave the Fermi level within 0.5 eV of the gap. At 300, 600 and 900 K it is still rising at one of those limits."]}, "run_times": {"this_property": ["r²SCAN+SOC single point with band energies, 3 runs (32 atoms, 3×3×3 k-mesh): from 23 s (bands at 19 k-points) to 70 s (bands at 67 k-points) on 16 vCPUs (AMD EPYC), summing to 2.1 min.", "BoltzTraP2, band interpolation and Boltzmann transport (32 atoms, 17 bands, 73 irreducible k-points): 5 s on 4 vCPUs (AMD EPYC).", "BoltzTraP2, band interpolation and search for valleys (32 atoms, 17 bands, 73 irreducible k-points): 3 s on 4 vCPUs (AMD EPYC).", "Together these used 34 vCPU-minutes."]}}